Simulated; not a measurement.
{"formula": "Sr2NiZn4Ga3", "space_group": "P-4m2", "property": "orbital make-up of the electronic states", "method": {"name": "r²SCAN, with Löwdin's projections of the states", "program": "our DFT code", "known_error": "In our tests on 61 crystals, our DFT code and VASP agreed within 0.05 eV on a centre and 1 point on a share nine times in ten, but another choice of orbitals often changes a share by 10 to 60% of itself, and typically moves a centre by 0.1 eV, or by 0.3 for an early metal's d and 0.7 for a metal's p."}, "notes": ["Our DFT code projects the states on free atoms' orbitals, made orthogonal by Löwdin's method, and our own script averages over energy, so counts and shares are approximate.", "A shell's centre is the mean energy of the middle 80% of its filled states, over all its element's atoms, and its marks are the means around their 10% and 90% points. Its count includes its share of the bonds, so a formally empty shell has one too.", "In our tests against measurement (in arXiv:1505.05245 and arXiv:2007.11150), r²SCAN put the d states of Zn and Cd 1.6 to 3.2 eV too high.", "Energies are from the Fermi level, and states are counted down to −12 eV, or −17 for Zn 3d, Ga 4s and Ga 4p. A shell may have gaps between its marks, so its centre is a mean and needn't be a level. Weight in a distant band can pull a mark far out, and the centre too.", "Densities of states are of both spins, and are converged to about 5%, except beside narrow peaks and in dips. Those at the Fermi level are averaged over about 0.1 eV, so beside a steep edge they take in its tail.", "The rest of the states lies in shells that aren't named, such as most elements' outer s, or in no orbital, as between the atoms. Most metals' empty p shells aren't projected on, so their neighbours' counts and shares take in part of that weight.", "The empty d shell of Sr is projected on for the shares, and not for the counts.", "The d shell of Sr is wide enough to take in part of the neighbours' states, so its weight at the Fermi level can be too high."], "structure": {"cell": {"a": 4.303, "c": 10.524}, "sites": [["Sr", "2g", 0, 0.5, 0.2438], ["Ni", "1a", 0, 0, 0], ["Zn", "1c", 0.5, 0.5, 0.5], ["Zn", "1d", 0, 0, 0.5], ["Zn", "2g", 0, 0.5, 0.8817], ["Ga", "1b", 0.5, 0.5, 0], ["Ga", "2g", 0, 0.5, 0.6353]], "relaxed_in": "r²SCAN", "starting_structure": "a calculated one from the Alexandria database"}, "values": {"filled_shells": {"Ni 3d": {"electrons_per_atom": 9.1, "centre_eV": -1.34, "lower_mark_eV": -2.2, "upper_mark_eV": -0.7}, "Zn 3d": {"electrons_per_atom": 10.0, "centre_eV": -7.39, "lower_mark_eV": -7.7, "upper_mark_eV": -7.1}, "Ga 4s": {"electrons_per_atom": 1.6, "centre_eV": -6.34, "lower_mark_eV": -8.7, "upper_mark_eV": -2.3}, "Ga 4p": {"electrons_per_atom": 3.3, "centre_eV": -2.3, "lower_mark_eV": -5.9, "upper_mark_eV": -0.4}}, "states_at_the_fermi_level_per_eV_per_atom": 0.39, "mean_states_per_eV_per_atom_in_ranges_from_the_fermi_level": {"−1.5 to 0 eV": 0.76, "−0.3 to 0 eV": 0.41, "0 to 0.3 eV": 0.39, "0 to 1.5 eV": 0.35}, "shares_at_the_fermi_level_percent": {"Ga 4p": 42, "Sr 4d": 22, "Ni 3d": 18, "Ga 4s": 3, "Zn 3d": 1, "the rest": 14}, "states_at_the_fermi_level_per_eV_per_atom_of_its_element": {"Sr 4d": 0.43, "Ni 3d": 0.7, "Zn 3d": 0.013, "Ga 4s": 0.039, "Ga 4p": 0.55}}, "ground_state": {"method": "r²SCAN", "program": "our DFT code", "energy_above_hull_meV_per_atom": 86, "magnetic_order": "none"}, "notes_on_the_results": {"notes": ["Within 1.5 eV of the Fermi level the density of states, per eV and atom and averaged over about 0.1 eV, is highest (1.34) at the lower end of that range. Within 1.5 eV of the Fermi level it is lowest (0.24) at the upper end of that range."]}, "run_times": {"this_property": ["Our DFT code, r²SCAN single point with density of states, 2 runs (10 atoms, 256 k-points, 1,575-point k-mesh for the density of states): 34 to 63 s each on 16 vCPUs (Intel Xeon).", "Of these, the runs added for the analysis of the shells (methods run: r²SCAN) used 9.1 vCPU-minutes.", "Of these, the runs added for the analysis of the Fermi level (methods run: r²SCAN) used 17 vCPU-minutes.", "A calculation may also rest on runs that weren't added for it."]}}